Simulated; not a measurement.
{"formula": "Zn3P2", "space_group": "Ia-3", "property": "refractive index and optical absorption", "method": {"name": "r²SCAN by independent particles, moved to HSE06's gap, without excitons, local fields, phonons or spin–orbit coupling", "program": "dft", "known_error": "In our tests on 54 crystals with direct gaps over 1.2 eV, it missed the refractive index measured below the gap by 3% on average, while Abbe numbers were about a quarter too high, and absorption near the edge was often only half the measured."}, "notes": ["The onsets share the error of HSE06's gap. In our tests on 150 semiconductors to which it gave 1 to 4 eV, HSE06 missed the measured gap by 0.3 eV on average, and was up to about 1 eV too narrow in ionic ones.", "The remaining notes are on the crystal's structure and ground state.", "A real form can lie above another if it is made at high pressure or temperature. DFT can also misrank two forms, as r²SCAN puts rutile above anatase, and hcp Co above bcc."], "caution": "Some of these results are doubtful; see the notes after them.", "values": {"refractive_index_at_long_wavelengths": 3.32, "electronic_permittivity": 11.0, "refractive_index_at_589_nm": 4.09, "abbe_number": null, "onset_of_direct_absorption_at_1_per_μm_eV": 2.07, "onset_above_band_gap_eV": 0.95, "onset_of_direct_absorption_at_10_per_μm_eV": 2.38, "direct_absorption_at_589_nm_per_μm": 2.2, "efficiency_of_an_ideal_solar_cell_0.5_μm_thick_by_direct_absorption_percent": 10.3}, "measured": ["Measured on Zn3P2 (phase not stated): refractive index 3.3 (average over long-wavelength region, measurements span 0.5 to 2.5 um, transmission and reflection).", "Measured on Zn3P2 (P42/nmc): refractive index 3.3 (near-infrared optical measurement)."], "structure": {"cell": {"a": 11.344}, "sites": [["Zn", "48e", 0.1089, 0.1442, 0.6186], ["P", "8a", 0, 0, 0], ["P", "24d", 0.2591, 0, 0.25]], "relaxed_in": "r²SCAN", "starting_structure": "a calculated one from the Alexandria database"}, "ground_state": {"method": "r²SCAN", "program": "dft", "energy_above_hull_meV_per_atom": 26, "magnetic_order": "none"}, "notes_on_the_results": {"notes": ["Every transition is moved up by 0.50 eV, which makes the least direct gap 1.12 eV, as in HSE06. That is also its band gap.", "The transition across r²SCAN's least direct gap, at Γ, is forbidden or nearly so: its Kane energy 2|p|²/m is under 0.01 eV. The first transition at that point whose mean Kane energy is 1 eV or more lies 1.06 eV higher.", "Direct absorption that is under 1 per μm, but can still matter in a thick piece, begins at the least direct gap of 1.12 eV.", "Up to 8 eV, the mean ε₂, smoothed by 0.1 eV, has a peak of 27 at 4.3 eV.", "Light of 589 nm lies above the direct gap, so the index there is the real part of a complex one, which we haven't tested and which can change fast with the wavelength. The index rises by 0.4054 from 656 to 486 nm, for an Abbe number of 7.6, which doesn't count, since the crystal absorbs at or near those wavelengths.", "Sunlight (AM1.5G) offers 43.8 mA/cm² above the band gap of 1.12 eV, of which a film 500 nm thick on a mirror, with no reflection at its front, absorbs 14.1. With only the radiative loss of a perfect absorber with that gap, a film's efficiency would be 10.3%.", "The remaining notes are on the crystal's structure and ground state.", "The crystal lies 26 meV per atom above another structure of this formula, a measured one (COD 1539991) in space group P4_2/nmc.", "At its size, the gap in r²SCAN is typically 20 to 40% too narrow, by our tests, and can be under half the real one."]}, "run_times": {"this_property": ["HSE06 single point with band energies (40 atoms, 3×3×3 k-mesh, bands at 2 k-points): 27 s on 32 vCPUs (AMD EPYC).", "r²SCAN single point with independent-particle optics (40 atoms, 4×4×4 k-mesh, 327 bands, k·p interpolation between the k-points): 26 s on 16 vCPUs (AMD EPYC).", "r²SCAN single point with independent-particle optics (40 atoms, 4×4×4 k-mesh, 1 k-point for the optics, 54 empty bands): 17 s on 16 vCPUs (AMD EPYC).", "Together these used 26 vCPU-minutes."]}}